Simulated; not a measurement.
{"formula": "DyCr6Ge6", "space_group": "Amm2", "property": "orbital make-up of the electronic states", "method": {"name": "r²SCAN, with Löwdin's projections of the states", "program": "our DFT code", "known_error": "In our tests on 61 crystals, our DFT code and VASP agreed within 0.05 eV on a centre and 1 point on a share nine times in ten, but another choice of orbitals often changes a share by 10 to 60% of itself, and typically moves a centre by 0.1 eV, or by 0.3 for an early metal's d and 0.7 for a metal's p."}, "notes": ["Our DFT code projects the states on free atoms' orbitals, made orthogonal by Löwdin's method, and our own script averages over energy, so counts and shares are approximate.", "A shell's centre is the mean energy of the middle 80% of its filled states, over all its element's atoms, and its marks are the means around their 10% and 90% points. Its count includes its share of the bonds, so a formally empty shell has one too.", "Energies are from the Fermi level, and states are counted down to −17 eV. A shell may have gaps between its marks, so its centre is a mean and needn't be a level. Weight in a distant band can pull a mark far out, and the centre too.", "Densities of states are of both spins, and are converged to about 5%, except beside narrow peaks and in dips. Those at the Fermi level are averaged over about 0.1 eV, so beside a steep edge they take in its tail.", "The rest of the states lies in shells that aren't named, such as most elements' outer s, or in no orbital, as between the atoms. Most metals' empty p shells aren't projected on, so their neighbours' counts and shares take in part of that weight.", "The d shell of Dy is wide enough to take in part of the neighbours' states, so its weight in the filled states and at the Fermi level can be too high.", "The remaining notes are on the crystal's structure and ground state.", "Dy is calculated as trivalent, with its 4f electrons held in the core, so their moment and levels are left out. Its PAW file is pslibrary's, regenerated with an added f projector that was set by agreement with VASP.", "r²SCAN can give a metal moments that are too large, or that the real one lacks, and can choose the wrong order.", "r²SCAN's large moments on Cr made several metals' volumes over 5% too large in our tests."], "caution": "The crystal's structure or ground state is in some doubt; see the notes after the results.", "structure": {"cell": {"a": 8.279, "b": 9.365, "c": 5.289}, "sites": [["Dy", "2a", 0, 0, 0], ["Cr", "4c", 0.2527, 0, 0.4793], ["Cr", "8f", 0.2507, 0.2437, 0.2618], ["Ge", "4c", 0.3471, 0, 0.9798], ["Ge", "4d", 0, 0.1621, 0.5073], ["Ge", "4e", 0.5, 0.1646, 0.5141]], "relaxed_in": "r²SCAN", "starting_structure": "a calculated one from the Materials Project"}, "values": {"filled_shells": {"Dy 5d": {"electrons_per_atom": 2.3, "centre_eV": -3.25, "lower_mark_eV": -8.7, "upper_mark_eV": -0.7}, "Cr 3d": {"electrons_per_atom": 5.1, "centre_eV": -2.39, "lower_mark_eV": -4.8, "upper_mark_eV": -0.8}, "Ge 4s": {"electrons_per_atom": 1.4, "centre_eV": -9.08, "lower_mark_eV": -11.3, "upper_mark_eV": -4.7}, "Ge 4p": {"electrons_per_atom": 2.9, "centre_eV": -3.51, "lower_mark_eV": -7.0, "upper_mark_eV": -1.2}}, "states_at_the_fermi_level_per_eV_per_atom": 0.32, "mean_states_per_eV_per_atom_in_ranges_from_the_fermi_level": {"−1.5 to 0 eV": 0.51, "−0.3 to 0 eV": 0.27, "0 to 0.3 eV": 0.49, "0 to 1.5 eV": 0.68}, "shares_at_the_fermi_level_percent": {"Cr 3d": 64, "Ge 4p": 18, "Dy 5d": 9, "Ge 4s": 3, "the rest": 5}, "states_at_the_fermi_level_per_eV_per_atom_of_its_element": {"Dy 5d": 0.39, "Cr 3d": 0.45, "Ge 4s": 0.024, "Ge 4p": 0.12}}, "ground_state": {"method": "r²SCAN", "program": "our DFT code", "energy_above_hull_meV_per_atom": 0, "magnetic_order_without_4f_moments": "antiferromagnetic"}, "notes_on_the_results": {"notes": ["Within 1.5 eV of the Fermi level the density of states, per eV and atom and averaged over about 0.1 eV, is highest (0.95) at the upper end of that range. Within 1.5 eV of the Fermi level it is lowest (0.25) at −0.20 eV.", "The remaining notes are on the crystal's structure and ground state.", "The crystal's relaxation began in space group P6/mmm with 13 atoms in the primitive cell, and didn't keep that symmetry.", "A non-collinear magnetic order, of which none was calculated, is likely to be lower."]}, "run_times": {"this_property": ["Our DFT code, r²SCAN single point with density of states (26 atoms, 140 k-points, 728-point k-mesh for the density of states, spin-polarised): 4.1 min on 16 vCPUs (AMD EPYC)."]}}